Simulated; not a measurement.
{"formula": "Fe2CoPt4Cu", "space_group": "P4mm", "property": "magnetic ground state among collinear orders", "method": {"name": "r²SCAN", "program": "dft", "known_error": "On metals of V to Ni other than oxides and halides in our tests, it told rightly whether a magnet has a net moment or is an antiferromagnet in 82 of 96, made strong magnets' net moments 14% too large on average, and gave moments to 13 of 22 that have no magnetic order. Its competing phases and elements may have used any of our builds. Put on one zero, their energies agreed within 0.13 meV per atom in nine of ten, but about one magnetic run in fifty ended in another state."}, "notes": ["The moments are spins alone, and a site's is that within a sphere whose radius is about 0.4 of its atom's shortest bond.", "A label such as Fe1 counts that element's sites, in the structure's order.", "The values with spin–orbit coupling rest on a further run, with no atom moved and the spins started along c. All the others leave it out.", "Moments that are too large can reverse the polarisation's sign, as they do in iron.", "r²SCAN puts the magnetic metals Cr, Fe and Co too low in energy beside many of their compounds, so one that has been made can seem unstable, most of all where that element is among its competing phases.", "In our tests r²SCAN made most magnetic metals' net moments too large, a few by over half. A weak moment can be several times too large, and even a large one may not be real."], "caution": "Some of these results are doubtful; see the notes after them.", "values": {"magnetic_order": "ferromagnetic", "kind_of_order_is_decided_in_this_method": true, "net_moment_μB_per_formula_unit": 9.79, "magnetisation_T": 1.04, "site_moments_μB": {"Fe1": 3.3, "Fe2": 3.29, "Co": 2.22, "Pt1": 0.4, "Pt2": 0.41, "Pt3": 0.27, "Pt4": 0.27}, "spin_polarisation_at_fermi_level_percent": -53, "with_spin_orbit": {"sizes_of_spin_moments_μB": {"Fe": 3.28, "Co": 2.2, "Pt": {"from": 0.26, "to": 0.4}}, "net_spin_moment_μB_per_formula_unit": 9.68}, "without_it_on_the_same_k_points": {"sizes_of_spin_moments_μB": {"Fe": 3.3, "Co": 2.22, "Pt": {"from": 0.27, "to": 0.42}}, "net_spin_moment_μB_per_formula_unit": 9.81}, "list_of_orders": [{"order": "parallel spins", "energy_meV_per_magnetic_atom": 0}, {"order": "spins opposed in none of the Fe1–Fe1 pairs at 2.73 Å, none of the Co–Fe2 pairs at 3.70 Å, all of the Fe1–Fe2 pairs at 3.73 Å and none of the Co–Fe1 pairs at 7.24 Å", "energy_meV_per_magnetic_atom": 11.0}, {"order": "spins opposed in none of the Fe1–Fe1 pairs at 2.73 Å, all of the Co–Fe2 pairs at 3.70 Å, all of the Fe1–Fe2 pairs at 3.73 Å and none of the Co–Fe1 pairs at 7.24 Å", "energy_meV_per_magnetic_atom": 11.8}, {"order": "Co opposed to Fe (spins opposed in none of the Fe1–Fe1 pairs at 2.73 Å, all of the Co–Fe2 pairs at 3.70 Å, none of the Fe1–Fe2 pairs at 3.73 Å and all of the Co–Fe1 pairs at 7.24 Å)", "energy_meV_per_magnetic_atom": 27}, {"order": "spins opposed in all of the Fe1–Fe1 pairs at 2.73 Å, all of the Co–Fe2 pairs at 3.70 Å, all of the Fe1–Fe2 pairs at 3.73 Å and none of the Co–Fe1 pairs at 7.24 Å", "energy_meV_per_magnetic_atom": 72}]}, "structure": {"cell": {"a": 2.728, "c": 14.667}, "sites": [["Fe", "1a", 0, 0, 0], ["Fe", "1a", 0, 0, 0.2543], ["Co", "1a", 0, 0, 0.5065], ["Pt", "1b", 0.5, 0.5, 0.1275], ["Pt", "1b", 0.5, 0.5, 0.3813], ["Pt", "1b", 0.5, 0.5, 0.6272], ["Pt", "1b", 0.5, 0.5, 0.8763], ["Cu", "1a", 0, 0, 0.7513]], "relaxed_in": "r²SCAN", "starting_structure": "a calculated one, made by putting other elements into a structure from the Materials Project or the Crystallography Open Database and relaxing it with the learned potential PET-OMat"}, "ground_state": {"method": "r²SCAN", "program": "dft", "energy_above_hull_meV_per_atom": 53}, "notes_on_the_results": {"notes": ["By their coarse meshes of k-points, the list's energies can be several meV off.", "The polarisation is averaged over about 0.1 eV, and is negative since it favours the minority spin.", "This is the lowest state found from 26 collinear starts. The list's distances and energies, per Fe or Co atom, are from rougher runs with fewer k-points, on the structure relaxed from parallel spins. With the two compared states relaxed and with the full k-points, the best other state lies 9.8 meV per Fe or Co atom higher. The list leaves out further states, from +13.9 up."]}}